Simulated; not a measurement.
{"formula": "Ca2MgSbO6", "space_group": "P2_1/c", "property": "Mössbauer parameters", "of": {"nucleus": "121Sb"}, "method": {"name": "r²SCAN", "program": "dft", "known_error": "In our tests its isomer shifts missed 16 measured ones by 0.5 mm/s on average, and its quadrupole couplings missed 83 measured ones of various elements, three of them Sb's, by 10% in the median."}, "notes": ["The parameters are for atoms at rest. Velocities are for the γ ray of 37.13 keV. The coupling is eQVzz, for the ground level's tabulated quadrupole moment Q of −543 mb (Stone, IAEA, INDC(NDS)-0833, 2021).", "The hyperfine field rests on the calculated magnetic order, leaves out its orbital and dipolar parts, and isn't given as a value. At Sb in Pd₂MnSb it was 15% too large (Phys. Rev. C 13, OSTI 7362589).", "The isomer shift is against InSb, from the density at the nucleus by a straight line that is fitted to the measured shifts of 16 sites. In our tests that line put InSb itself at +0.47 mm/s, and not at zero. How well it ranks similar crystals hasn't been tested.", "Spin–orbit coupling is left out, which can move the gradients at and beside Sb. In our tests it moved some heavy elements' by next to nothing, and Bi's in Bi₂Se₃ by over half.", "The gradients are those of the magnetic state, whose order, uneven filling of the orbitals or slight distortion can give a site a gradient or an asymmetry that the structure's symmetry forbids.", "The remaining notes are on the crystal's structure and ground state.", "r²SCAN can give a metal moments that are too large, or that the real one lacks, and can choose the wrong order."], "caution": "The crystal's structure or ground state is in some doubt; see the notes after the results.", "structure": {"cell": {"a": 5.478, "b": 5.64, "c": 9.398, "beta": 124.52}, "sites": [["Ca", "4e", 0.2288, 0.053, 0.7459], ["Mg", "2a", 0, 0, 0], ["Sb", "2d", 0.5, 0, 0.5], ["O", "4e", 0.1646, 0.2001, 0.4531], ["O", "4e", 0.2503, 0.7161, 0.4465], ["O", "4e", 0.3516, 0.0304, 0.2546]], "relaxed_in": "r²SCAN", "starting_structure": "a calculated one from the Alexandria database"}, "values": {"sites": {"Sb": {"isomer_shift_mm_per_s": 8.57, "quadrupole_coupling_mm_per_s": 0.65, "Vzz_1e21_V_per_m2": -1.49, "asymmetry": 0.33, "Vzz_axis": "at 50° to its shortest bond (to O)", "contact_hyperfine_field_T": null}}}, "ground_state": {"method": "r²SCAN", "program": "dft", "energy_above_hull_meV_per_atom": 75, "magnetic_order": "ferromagnetic", "kind_of_order_is_decided_in_this_method": false}, "notes_on_the_results": {"notes": ["At Sb the calculation gives a contact hyperfine field of −11.2 T, counted as positive along the crystal's net spin moment.", "By Löwdin's projections, Sb's valence shell holds 0.94 s and 1.80 p electrons, of which the p orbital along the axis of Vzz holds 0.61 electrons, and the two across it 0.60 each on average. These counts move charge from anions to cations, so they compare only between sites with like neighbours, and to about 0.03 electron. In our tests an imbalance of under 0.2 electron followed the gradient poorly. In a few test crystals an s electron was worth about −19 mm/s of shift, and a p electron +1.", "The remaining notes are on the crystal's structure and ground state.", "The magnetic order is undecided, since the lowest states are too close to rank with confidence.", "The crystal's carriers and moments are those of holes in its anions' p bands. A functional without exact exchange spreads such holes too far, and so can a hybrid on the same symmetric structure. A real crystal would probably trap them, on single anions or in bonds between two, and not be a magnetic metal."]}, "run_times": {"this_property": ["r²SCAN single point with electric field gradients, 2 runs (20 atoms, spin-polarised): 48 s (378 k-points) and 1.9 min (768 k-points) on 16 vCPUs (AMD EPYC).", "r²SCAN single point (20 atoms, 420 k-points, spin-polarised): 84 s on 16 vCPUs (AMD EPYC).", "Together these used 66 vCPU-minutes."]}}